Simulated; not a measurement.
{"material": "amorphous Hf₀.₆Sc₀.₄O₁.₅₄N₀.₁₇ on GaN", "family": "amorphous insulators on GaN and silicon carbide", "design": {"channel": "GaN", "host": "Hf", "guest": "Sc", "share": 0.4, "nitrogen": 0.1}, "what": "one periodic stack of amorphous Hf₀.₆Sc₀.₄O₁.₅₄N₀.₁₇ and GaN(0001), with two interfaces", "formula": "Ga120Hf24Sc16H18N128O69", "method": "Quenched from the melt with the learned potential PET-MAD, and partly relaxed in r²SCAN with the channel's inner planes held. The barriers use this stack's line-up, HSE06 edges for the channel, and dielectric-dependent PBE0 edges for the vibrating glass. The channel is two mirrored halves, whose backs are capped with hydrogen and face each other across a gap.", "check_against_measurements": {"summary": "Barriers for holes were compared with 18 photoemission values from three groups, mostly of simple oxides on GaN. A change of insulator within one group's values was 0.63 eV off, against 1.03 eV for predicting no change, but among the metal oxides alone it was hardly better than predicting no change. Barriers for electrons failed the same check (1.6 eV off, no better than no change), and oxynitrides, the interface's own dipole and the other properties are unchecked.", "properties": {"barrier for holes": {"bar": "missed, with an error in a change of 0.63 eV, where 0.5 was allowed and predicting no change gives 1.03", "least_change_taken_as_resolved": "0.65 eV"}}, "failed": {"barrier for electrons": "an error in a change of 1.63 eV, against a bar of 0.50 and 1.60 for predicting no change"}}, "known_limit": "Against 12 measured cases on GaN and SiC, ten of this method's conduction edges were within about 0.8 eV, as often high as low. MgO's was about 3 eV too low, and that of an oxide of Al and Ti 1.5 eV too high. So a change in the barrier for electrons between insulators was no better than predicting none.", "caveats": ["By our own rule, a cell is partly crystallised if its cations' strongest Bragg peak is over half a perfect crystal's. Glassy ones have 0.15 to 0.4 of it, and some lie between.", "The hybrid's gaps of these glasses can miss those of real films by about 2 eV either way. Silica's is 9.9 eV against a measured 8.9 (Afanas'ev and Stesmans, 2000), and MgO's barriers on GaN are 2.3 eV for holes and 0.1 for electrons, against a measured 1.2 and 2.8 (Supardan and colleagues, 2019)."], "against_photoemission": "This very pair wasn't compared. In the check's HfO₂ on GaN, the barrier for holes is 0.31 eV above the median of 2 series of measurements (whose values span 1.3 eV). Nitrogen moves the valence edge, and this design may miss by another amount.", "quench_ps": 13.8, "partly_crystallised": false, "strongest_bragg_peak_of_the_cations": 0.271, "barriers_ev": {"electrons": 1.485, "holes": 0.443}, "r2scan_gap_at_one_k_point_ev": 2.188, "largest_force_left_ev_angstrom": 0.069, "structure_from_learned_potential": {"lattice_angstrom": [[9.567, 5.524, 0.0], [-9.567, 5.524, 0.0], [0.0, 0.0, 44.797]], "sites_fractional": [["Ga", 0.0019, 0.502, 0.6261], ["Ga", 0.165, 0.831, 0.626], ["Ga", 0.0017, 0.0027, 0.6282], ["Ga", 0.1666, 0.3329, 0.627], ["Ga", 0.3381, 0.6685, 0.6262], ["Ga", 0.3362, 0.1692, 0.6229], ["Ga", 0.5014, 0.5019, 0.6244], ["Ga", 0.6693, 0.8373, 0.6266], ["Ga", 0.5045, 0.0019, 0.6234], ["Ga", 0.6687, 0.3348, 0.6254], ["Ga", 0.8367, 0.6696, 0.6285], ["Ga", 0.8345, 0.168, 0.6288], ["N", 0.169, 0.6667, 0.6123], ["N", 0.3325, 0.9973, 0.6116], ["N", 0.1674, 0.168, 0.6121], ["N", 0.3327, 0.4988, 0.6117], ["N", 0.502, 0.8333, 0.6111], ["N", 0.5048, 0.337, 0.6107], ["N", 0.6712, 0.6706, 0.6129], ["N", 0.8353, 0.0031, 0.6128], ["N", 0.6711, 0.1702, 0.6116], ["N", 0.8356, 0.5031, 0.6125], ["N", 0.0014, 0.8365, 0.6128], ["N", 0.9998, 0.334, 0.6126], ["Ga", 0.167, 0.6664, 0.5684], ["Ga", 0.3329, 0.9988, 0.5679], ["Ga", 0.1657, 0.1666, 0.5684], ["Ga", 0.3326, 0.4993, 0.5683], ["Ga", 0.5003, 0.8326, 0.5679], ["Ga", 0.5012, 0.3341, 0.5675], ["Ga", 0.6682, 0.6677, 0.5688], ["Ga", 0.8337, 0.0006, 0.5691], ["Ga", 0.6683, 0.1676, 0.5682], ["Ga", 0.8339, 0.5009, 0.5687], ["Ga", 0.9999, 0.834, 0.569], ["Ga", 0.9996, 0.3328, 0.5689], ["N", 0.0, 0.5, 0.5541], ["N", 0.1667, 0.8333, 0.5541], ["N", 0.0, 0.0, 0.5541], ["N", 0.1667, 0.3333, 0.5541], ["N", 0.3333, 0.6667, 0.5541], ["N", 0.3333, 0.1667, 0.5541], ["N", 0.5, 0.5, 0.5541], ["N", 0.6667, 0.8333, 0.5541], ["N", 0.5, 0.0, 0.5541], ["N", 0.6667, 0.3333, 0.5541], ["N", 0.8333, 0.6667, 0.5541], ["N", 0.8333, 0.1667, 0.5541], ["Ga", 0.0, 0.5, 0.5104], ["Ga", 0.1667, 0.8333, 0.5104], ["Ga", 0.0, 0.0, 0.5104], ["Ga", 0.1667, 0.3333, 0.5104], ["Ga", 0.3333, 0.6667, 0.5104], ["Ga", 0.3333, 0.1667, 0.5104], ["Ga", 0.5, 0.5, 0.5104], ["Ga", 0.6667, 0.8333, 0.5104], ["Ga", 0.5, 0.0, 0.5104], ["Ga", 0.6667, 0.3333, 0.5104], ["Ga", 0.8333, 0.6667, 0.5104], ["Ga", 0.8333, 0.1667, 0.5104], ["N", 0.1667, 0.6667, 0.4961], ["N", 0.3333, 1.0, 0.4961], ["N", 0.1667, 0.1667, 0.4961], ["N", 0.3333, 0.5, 0.4961], ["N", 0.5, 0.8333, 0.4961], ["N", 0.5, 0.3333, 0.4961], ["N", 0.6667, 0.6667, 0.4961], ["N", 0.8333, 1.0, 0.4961], ["N", 0.6667, 0.1667, 0.4961], ["N", 0.8333, 0.5, 0.4961], ["N", 0.0, 0.8333, 0.4961], ["N", 1.0, 0.3333, 0.4961], ["Ga", 0.1667, 0.6667, 0.4524], ["Ga", 0.3333, 1.0, 0.4524], ["Ga", 0.1667, 0.1667, 0.4524], ["Ga", 0.3333, 0.5, 0.4524], ["Ga", 0.5, 0.8333, 0.4524], ["Ga", 0.5, 0.3333, 0.4524], ["Ga", 0.6667, 0.6667, 0.4524], ["Ga", 0.8333, 1.0, 0.4524], ["Ga", 0.6667, 0.1667, 0.4524], ["Ga", 0.8333, 0.5, 0.4524], ["Ga", 0.0, 0.8333, 0.4524], ["Ga", 1.0, 0.3333, 0.4524], ["N", 0.0, 0.5, 0.4381], ["N", 0.1667, 0.8333, 0.4381], ["N", 0.0, 0.0, 0.4381], ["N", 0.1667, 0.3333, 0.4381], ["N", 0.3333, 0.6667, 0.4381], ["N", 0.3333, 0.1667, 0.4381], ["N", 0.5, 0.5, 0.4381], ["N", 0.6667, 0.8333, 0.4381], ["N", 0.5, 0.0, 0.4381], ["N", 0.6667, 0.3333, 0.4381], ["N", 0.8333, 0.6667, 0.4381], ["N", 0.8333, 0.1667, 0.4381], ["Ga", 0.0, 0.5, 0.3944], ["Ga", 0.1667, 0.8333, 0.3944], ["Ga", 0.0, 0.0, 0.3944], ["Ga", 0.1667, 0.3333, 0.3944], ["Ga", 0.3333, 0.6667, 0.3944], ["Ga", 0.3333, 0.1667, 0.3944], ["Ga", 0.5, 0.5, 0.3944], ["Ga", 0.6667, 0.8333, 0.3944], ["Ga", 0.5, 0.0, 0.3944], ["Ga", 0.6667, 0.3333, 0.3944], ["Ga", 0.8333, 0.6667, 0.3944], ["Ga", 0.8333, 0.1667, 0.3944], ["N", 0.1667, 0.6667, 0.3801], ["N", 0.3333, 1.0, 0.3801], ["N", 0.1667, 0.1667, 0.3801], ["N", 0.3333, 0.5, 0.3801], ["N", 0.5, 0.8333, 0.3801], ["N", 0.5, 0.3333, 0.3801], ["N", 0.6667, 0.6667, 0.3801], ["N", 0.8333, 1.0, 0.3801], ["N", 0.6667, 0.1667, 0.3801], ["N", 0.8333, 0.5, 0.3801], ["N", 0.0, 0.8333, 0.3801], ["N", 1.0, 0.3333, 0.3801], ["H", 0.3333, 1.0, 0.3574], ["H", 0.1667, 0.1667, 0.3574], ["H", 0.3333, 0.5, 0.3574], ["H", 0.5, 0.8333, 0.3574], ["H", 0.6667, 0.6667, 0.3574], ["H", 0.6667, 0.1667, 0.3574], ["H", 0.8333, 0.5, 0.3574], ["H", 0.0, 0.8333, 0.3574], ["H", 1.0, 0.3333, 0.3574], ["Ga", 0.9966, 0.4994, 0.0052], ["Ga", 0.1617, 0.8283, 0.0], ["Ga", 0.9963, 0.9934, 0.9996], ["Ga", 0.1595, 0.329, 0.0005], ["Ga", 0.3283, 0.6608, 0.9994], ["Ga", 0.3264, 0.1624, 0.9986], ["Ga", 0.4889, 0.4914, 0.0001], ["Ga", 0.6594, 0.8261, 0.0007], ["Ga", 0.4936, 0.994, 0.9986], ["Ga", 0.6583, 0.3259, 0.0021], ["Ga", 0.8269, 0.6593, 0.0011], ["Ga", 0.823, 0.1581, 0.0017], ["N", 0.1669, 0.6668, 0.0154], ["N", 0.329, 0.9972, 0.0131], ["N", 0.1594, 0.1617, 0.014], ["N", 0.3245, 0.4951, 0.0148], ["N", 0.4952, 0.8286, 0.0141], ["N", 0.4902, 0.3275, 0.0147], ["N", 0.6589, 0.6591, 0.0139], ["N", 0.8286, 0.993, 0.0137], ["N", 0.6581, 0.1572, 0.0151], ["N", 0.8255, 0.4943, 0.0157], ["N", 0.9953, 0.827, 0.0146], ["N", 0.9914, 0.3261, 0.0148], ["Ga", 0.1685, 0.6683, 0.0586], ["Ga", 0.3337, 0.0005, 0.0573], ["Ga", 0.1662, 0.166, 0.0577], ["Ga", 0.3322, 0.4998, 0.0581], ["Ga", 0.4993, 0.833, 0.0577], ["Ga", 0.498, 0.3327, 0.058], ["Ga", 0.6654, 0.6655, 0.0579], ["Ga", 0.8332, 0.9989, 0.0579], ["Ga", 0.6653, 0.165, 0.0583], ["Ga", 0.8318, 0.4995, 0.0589], ["Ga", 0.0001, 0.8328, 0.058], ["Ga", 0.9994, 0.3318, 0.0585], ["N", 0.0, 0.5, 0.0723], ["N", 0.1667, 0.8333, 0.0723], ["N", 0.0, 0.0, 0.0723], ["N", 0.1667, 0.3333, 0.0723], ["N", 0.3333, 0.6667, 0.0723], ["N", 0.3333, 0.1667, 0.0723], ["N", 0.5, 0.5, 0.0723], ["N", 0.6667, 0.8333, 0.0723], ["N", 0.5, 0.0, 0.0723], ["N", 0.6667, 0.3333, 0.0723], ["N", 0.8333, 0.6667, 0.0723], ["N", 0.8333, 0.1667, 0.0723], ["Ga", 0.0, 0.5, 0.116], ["Ga", 0.1667, 0.8333, 0.116], ["Ga", 0.0, 0.0, 0.116], ["Ga", 0.1667, 0.3333, 0.116], ["Ga", 0.3333, 0.6667, 0.116], ["Ga", 0.3333, 0.1667, 0.116], ["Ga", 0.5, 0.5, 0.116], ["Ga", 0.6667, 0.8333, 0.116], ["Ga", 0.5, 0.0, 0.116], ["Ga", 0.6667, 0.3333, 0.116], ["Ga", 0.8333, 0.6667, 0.116], ["Ga", 0.8333, 0.1667, 0.116], ["N", 0.1667, 0.6667, 0.1302], ["N", 0.3333, 1.0, 0.1302], ["N", 0.1667, 0.1667, 0.1302], ["N", 0.3333, 0.5, 0.1302], ["N", 0.5, 0.8333, 0.1302], ["N", 0.5, 0.3333, 0.1302], ["N", 0.6667, 0.6667, 0.1302], ["N", 0.8333, 1.0, 0.1302], ["N", 0.6667, 0.1667, 0.1302], ["N", 0.8333, 0.5, 0.1302], ["N", 0.0, 0.8333, 0.1302], ["N", 1.0, 0.3333, 0.1302], ["Ga", 0.1667, 0.6667, 0.1739], ["Ga", 0.3333, 1.0, 0.1739], ["Ga", 0.1667, 0.1667, 0.1739], ["Ga", 0.3333, 0.5, 0.1739], ["Ga", 0.5, 0.8333, 0.1739], ["Ga", 0.5, 0.3333, 0.1739], ["Ga", 0.6667, 0.6667, 0.1739], ["Ga", 0.8333, 1.0, 0.1739], ["Ga", 0.6667, 0.1667, 0.1739], ["Ga", 0.8333, 0.5, 0.1739], ["Ga", 0.0, 0.8333, 0.1739], ["Ga", 1.0, 0.3333, 0.1739], ["N", 0.0, 0.5, 0.1882], ["N", 0.1667, 0.8333, 0.1882], ["N", 0.0, 0.0, 0.1882], ["N", 0.1667, 0.3333, 0.1882], ["N", 0.3333, 0.6667, 0.1882], ["N", 0.3333, 0.1667, 0.1882], ["N", 0.5, 0.5, 0.1882], ["N", 0.6667, 0.8333, 0.1882], ["N", 0.5, 0.0, 0.1882], ["N", 0.6667, 0.3333, 0.1882], ["N", 0.8333, 0.6667, 0.1882], ["N", 0.8333, 0.1667, 0.1882], ["Ga", 0.0, 0.5, 0.2319], ["Ga", 0.1667, 0.8333, 0.2319], ["Ga", 0.0, 0.0, 0.2319], ["Ga", 0.1667, 0.3333, 0.2319], ["Ga", 0.3333, 0.6667, 0.2319], ["Ga", 0.3333, 0.1667, 0.2319], ["Ga", 0.5, 0.5, 0.2319], ["Ga", 0.6667, 0.8333, 0.2319], ["Ga", 0.5, 0.0, 0.2319], ["Ga", 0.6667, 0.3333, 0.2319], ["Ga", 0.8333, 0.6667, 0.2319], ["Ga", 0.8333, 0.1667, 0.2319], ["N", 0.1667, 0.6667, 0.2462], ["N", 0.3333, 1.0, 0.2462], ["N", 0.1667, 0.1667, 0.2462], ["N", 0.3333, 0.5, 0.2462], ["N", 0.5, 0.8333, 0.2462], ["N", 0.5, 0.3333, 0.2462], ["N", 0.6667, 0.6667, 0.2462], ["N", 0.8333, 1.0, 0.2462], ["N", 0.6667, 0.1667, 0.2462], ["N", 0.8333, 0.5, 0.2462], ["N", 0.0, 0.8333, 0.2462], ["N", 1.0, 0.3333, 0.2462], ["H", 0.3333, 1.0, 0.269], ["H", 0.1667, 0.1667, 0.269], ["H", 0.3333, 0.5, 0.269], ["H", 0.5, 0.8333, 0.269], ["H", 0.6667, 0.6667, 0.269], ["H", 0.6667, 0.1667, 0.269], ["H", 0.8333, 0.5, 0.269], ["H", 0.0, 0.8333, 0.269], ["H", 1.0, 0.3333, 0.269], ["O", 0.0056, 0.0271, 0.6687], ["O", 0.5124, 0.0061, 0.6647], ["O", 0.9239, 0.7537, 0.8276], ["Hf", 0.4513, 0.2936, 0.8045], ["O", 0.6859, 0.8072, 0.8365], ["Sc", 0.805, 0.7596, 0.8672], ["O", 0.9872, 0.9597, 0.9584], ["O", 0.815, 0.1588, 0.959], ["Hf", 0.6379, 0.1624, 0.8571], ["O", 0.8529, 0.0707, 0.7964], ["O", 0.846, 0.4203, 0.92], ["O", 0.6618, 0.6808, 0.9043], ["Hf", 0.8215, 0.8127, 0.9348], ["O", 0.6346, 0.1214, 0.9038], ["Hf", 0.9971, 0.1622, 0.6947], ["O", 0.3391, 0.506, 0.7162], ["Hf", 0.9171, 0.2541, 0.8207], ["O", 0.2868, 0.1526, 0.9578], ["Hf", 0.9723, 0.1223, 0.8821], ["O", 0.4703, 0.3237, 0.9148], ["Sc", 0.1521, 0.7831, 0.8693], ["N", 0.4637, 0.5066, 0.7761], ["O", 0.958, 0.7915, 0.9056], ["O", 0.5658, 0.3616, 0.7305], ["O", 0.338, 0.1194, 0.7171], ["O", 0.1395, 0.3287, 0.9586], ["O", 0.9559, 0.9811, 0.8526], ["Hf", 0.2757, 0.4306, 0.8194], ["O", 0.8197, 0.1382, 0.8574], ["O", 0.4844, 0.9663, 0.957], ["O", 0.3659, 0.4864, 0.9027], ["O", 0.7018, 0.5661, 0.8542], ["O", 0.3491, 0.6542, 0.6671], ["Sc", 0.8236, 0.5222, 0.8286], ["Hf", 0.5112, 0.1614, 0.7424], ["Hf", 0.6443, 0.5424, 0.758], ["O", 0.2773, 0.6978, 0.8659], ["O", 0.1717, 0.6469, 0.7239], ["O", 0.6243, 0.324, 0.8752], ["Hf", 0.9675, 0.3382, 0.9421], ["O", 0.1885, 0.4802, 0.7761], ["Sc", 0.5178, 0.6557, 0.6921], ["O", 0.4878, 0.1622, 0.8286], ["O", 0.0105, 0.5111, 0.9645], ["O", 0.4537, 0.9758, 0.7195], ["Hf", 0.0818, 0.7939, 0.7961], ["Hf", 0.0101, 0.7052, 0.6974], ["O", 0.1455, 0.1478, 0.9068], ["Hf", 0.4847, 0.7844, 0.8614], ["Sc", 0.6561, 0.9923, 0.9323], ["Sc", 0.1865, 0.5109, 0.6897], ["O", 0.6602, 0.82, 0.9578], ["N", 0.099, 0.3568, 0.8428], ["Hf", 0.1795, 0.0398, 0.748], ["Hf", 0.7827, 0.1241, 0.7581], ["O", 0.8902, 0.5165, 0.7235], ["N", 0.3744, 0.126, 0.7759], ["Hf", 0.8704, 0.9022, 0.8092], ["Sc", 0.4841, 0.6405, 0.932], ["O", 0.4489, 0.8097, 0.7835], ["Hf", 0.0228, 0.4973, 0.7533], ["Sc", 0.3426, 0.9998, 0.6831], ["O", 0.4476, 0.4804, 0.9599], ["Sc", 0.1562, 0.9902, 0.9306], ["Sc", 0.8242, 0.8352, 0.7313], ["Hf", 0.642, 0.9843, 0.6948], ["N", 0.7496, 0.7568, 0.7756], ["O", 0.023, 0.3191, 0.9019], ["O", 0.3937, 0.3641, 0.8417], ["O", 0.2248, 0.8693, 0.828], ["O", 0.9765, 0.5875, 0.7881], ["O", 0.6306, 0.2977, 0.9631], ["O", 0.537, 0.8052, 0.7211], ["O", 0.3694, 0.1747, 0.6631], ["O", 0.9059, 0.3113, 0.7758], ["Hf", 0.2719, 0.3896, 0.7525], ["O", 0.8286, 0.66, 0.9594], ["O", 0.2476, 0.8575, 0.7689], ["O", 0.6532, 0.8413, 0.6682], ["O", 0.5982, 0.0841, 0.7748], ["O", 0.2629, 0.925, 0.9032], ["O", 0.9968, 0.5825, 0.858], ["O", 0.2487, 0.2729, 0.7919], ["O", 0.7878, 0.3211, 0.8302], ["O", 0.1458, 0.3301, 0.6685], ["O", 0.7077, 0.1997, 0.7235], ["O", 0.0548, 0.9594, 0.7865], ["Sc", 0.367, 0.7903, 0.7424], ["O", 0.1735, 0.8275, 0.6686], ["Hf", 0.4188, 0.9742, 0.8033], ["Sc", 0.5042, 0.3422, 0.6862], ["N", 0.8294, 0.1714, 0.6718], ["O", 0.8261, 0.9812, 0.9094], ["O", 0.1625, 0.8238, 0.9579], ["O", 0.135, 0.6418, 0.9125], ["N", 0.8239, 0.0242, 0.7245], ["Hf", 0.3135, 0.8092, 0.9315], ["Hf", 0.2977, 0.3189, 0.9315], ["Hf", 0.6355, 0.2915, 0.9203], ["O", 0.1419, 0.1923, 0.7334], ["O", 0.673, 0.6466, 0.7184], ["O", 0.6757, 0.3441, 0.6684], ["O", 0.8697, 0.6801, 0.6689], ["N", 0.0278, 0.8568, 0.7268], ["N", 0.5192, 0.9548, 0.8419], ["Hf", 0.8355, 0.3471, 0.6918], ["O", 0.5062, 0.4969, 0.6658], ["O", 0.4913, 0.8173, 0.9082], ["Sc", 0.552, 0.7138, 0.7961], ["O", 0.0064, 0.5085, 0.669], ["Sc", 0.1074, 0.5032, 0.8757], ["Sc", 0.5254, 0.4457, 0.8771], ["Sc", 0.9649, 0.621, 0.9338], ["O", 0.341, 0.6709, 0.9579], ["O", 0.012, 0.3549, 0.7187], ["O", 0.6566, 0.4285, 0.7938], ["O", 0.4199, 0.6237, 0.8314]]}, "structure_after_r2scan": {"lattice_angstrom": [[9.567, 5.524, 0.0], [-9.567, 5.524, 0.0], [0.0, 0.0, 44.797]], "sites_fractional": [["Ga", 0.0047, 0.5031, 0.626], ["Ga", 0.1681, 0.8324, 0.6259], ["Ga", 0.0043, 0.0044, 0.6279], ["Ga", 0.1694, 0.3347, 0.6268], ["Ga", 0.341, 0.6698, 0.6261], ["Ga", 0.3389, 0.1703, 0.623], ["Ga", 0.5039, 0.5027, 0.6247], ["Ga", 0.672, 0.8389, 0.6266], ["Ga", 0.5071, 0.0031, 0.6236], ["Ga", 0.6711, 0.3361, 0.6256], ["Ga", 0.84, 0.6711, 0.6287], ["Ga", 0.8375, 0.1698, 0.6288], ["N", 0.1717, 0.6682, 0.6122], ["N", 0.3354, 0.9986, 0.6114], ["N", 0.1705, 0.1697, 0.6119], ["N", 0.3358, 0.5001, 0.6116], ["N", 0.5048, 0.835, 0.6111], ["N", 0.5074, 0.3382, 0.6107], ["N", 0.6737, 0.6717, 0.6131], ["N", 0.8377, 0.0044, 0.6126], ["N", 0.6732, 0.1717, 0.6116], ["N", 0.838, 0.5042, 0.6126], ["N", 0.0043, 0.8379, 0.6127], ["N", 0.0027, 0.3356, 0.6123], ["Ga", 0.1673, 0.6667, 0.5685], ["Ga", 0.3331, 0.999, 0.568], ["Ga", 0.1661, 0.167, 0.5685], ["Ga", 0.3329, 0.4994, 0.5684], ["Ga", 0.5006, 0.8329, 0.568], ["Ga", 0.5016, 0.3344, 0.5677], ["Ga", 0.6685, 0.668, 0.569], ["Ga", 0.834, 0.001, 0.5691], ["Ga", 0.6686, 0.1679, 0.5683], ["Ga", 0.8341, 0.5011, 0.5688], ["Ga", 0.0002, 0.8342, 0.569], ["Ga", 0.9998, 0.3331, 0.5689], ["N", 0.0, 0.5, 0.5541], ["N", 0.1667, 0.8333, 0.5541], ["N", 0.0, 0.0, 0.5541], ["N", 0.1667, 0.3333, 0.5541], ["N", 0.3333, 0.6667, 0.5541], ["N", 0.3333, 0.1667, 0.5541], ["N", 0.5, 0.5, 0.5541], ["N", 0.6667, 0.8333, 0.5541], ["N", 0.5, 0.0, 0.5541], ["N", 0.6667, 0.3333, 0.5541], ["N", 0.8333, 0.6667, 0.5541], ["N", 0.8333, 0.1667, 0.5541], ["Ga", 0.0, 0.5, 0.5104], ["Ga", 0.1667, 0.8333, 0.5104], ["Ga", 0.0, 0.0, 0.5104], ["Ga", 0.1667, 0.3333, 0.5104], ["Ga", 0.3333, 0.6667, 0.5104], ["Ga", 0.3333, 0.1667, 0.5104], ["Ga", 0.5, 0.5, 0.5104], ["Ga", 0.6667, 0.8333, 0.5104], ["Ga", 0.5, 0.0, 0.5104], ["Ga", 0.6667, 0.3333, 0.5104], ["Ga", 0.8333, 0.6667, 0.5104], ["Ga", 0.8333, 0.1667, 0.5104], ["N", 0.1667, 0.6667, 0.4961], ["N", 0.3333, 1.0, 0.4961], ["N", 0.1667, 0.1667, 0.4961], ["N", 0.3333, 0.5, 0.4961], ["N", 0.5, 0.8333, 0.4961], ["N", 0.5, 0.3333, 0.4961], ["N", 0.6667, 0.6667, 0.4961], ["N", 0.8333, 1.0, 0.4961], ["N", 0.6667, 0.1667, 0.4961], ["N", 0.8333, 0.5, 0.4961], ["N", 0.0, 0.8333, 0.4961], ["N", 1.0, 0.3333, 0.4961], ["Ga", 0.1667, 0.6667, 0.4524], ["Ga", 0.3333, 1.0, 0.4524], ["Ga", 0.1667, 0.1667, 0.4524], ["Ga", 0.3333, 0.5, 0.4524], ["Ga", 0.5, 0.8333, 0.4524], ["Ga", 0.5, 0.3333, 0.4524], ["Ga", 0.6667, 0.6667, 0.4524], ["Ga", 0.8333, 1.0, 0.4524], ["Ga", 0.6667, 0.1667, 0.4524], ["Ga", 0.8333, 0.5, 0.4524], ["Ga", 0.0, 0.8333, 0.4524], ["Ga", 1.0, 0.3333, 0.4524], ["N", 0.0, 0.5, 0.4381], ["N", 0.1667, 0.8333, 0.4381], ["N", 0.0, 0.0, 0.4381], ["N", 0.1667, 0.3333, 0.4381], ["N", 0.3333, 0.6667, 0.4381], ["N", 0.3333, 0.1667, 0.4381], ["N", 0.5, 0.5, 0.4381], ["N", 0.6667, 0.8333, 0.4381], ["N", 0.5, 0.0, 0.4381], ["N", 0.6667, 0.3333, 0.4381], ["N", 0.8333, 0.6667, 0.4381], ["N", 0.8333, 0.1667, 0.4381], ["Ga", 0.0, 0.5, 0.3944], ["Ga", 0.1667, 0.8333, 0.3944], ["Ga", 0.0, 0.0, 0.3944], ["Ga", 0.1667, 0.3333, 0.3944], ["Ga", 0.3333, 0.6667, 0.3944], ["Ga", 0.3333, 0.1667, 0.3944], ["Ga", 0.5, 0.5, 0.3944], ["Ga", 0.6667, 0.8333, 0.3944], ["Ga", 0.5, 0.0, 0.3944], ["Ga", 0.6667, 0.3333, 0.3944], ["Ga", 0.8333, 0.6667, 0.3944], ["Ga", 0.8333, 0.1667, 0.3944], ["N", 0.1667, 0.6667, 0.3801], ["N", 0.3333, 1.0, 0.3801], ["N", 0.1667, 0.1667, 0.3801], ["N", 0.3333, 0.5, 0.3801], ["N", 0.5, 0.8333, 0.3801], ["N", 0.5, 0.3333, 0.3801], ["N", 0.6667, 0.6667, 0.3801], ["N", 0.8333, 1.0, 0.3801], ["N", 0.6667, 0.1667, 0.3801], ["N", 0.8333, 0.5, 0.3801], ["N", 0.0, 0.8333, 0.3801], ["N", 1.0, 0.3333, 0.3801], ["H", 0.3333, 1.0, 0.3574], ["H", 0.1667, 0.1667, 0.3574], ["H", 0.3333, 0.5, 0.3574], ["H", 0.5, 0.8333, 0.3574], ["H", 0.6667, 0.6667, 0.3574], ["H", 0.6667, 0.1667, 0.3574], ["H", 0.8333, 0.5, 0.3574], ["H", 0.0, 0.8333, 0.3574], ["H", 1.0, 0.3333, 0.3574], ["Ga", 0.9991, 0.503, 0.0046], ["Ga", 0.164, 0.8316, 0.9998], ["Ga", 0.9985, 0.9963, 0.9992], ["Ga", 0.1621, 0.332, 0.0002], ["Ga", 0.3306, 0.6638, 0.9991], ["Ga", 0.3288, 0.1654, 0.9983], ["Ga", 0.4915, 0.4948, 0.9999], ["Ga", 0.6618, 0.8292, 0.0003], ["Ga", 0.4962, 0.9971, 0.9986], ["Ga", 0.6602, 0.3285, 0.0016], ["Ga", 0.8291, 0.6623, 0.0005], ["Ga", 0.8259, 0.162, 0.0013], ["N", 0.1693, 0.6699, 0.0152], ["N", 0.3312, 0.0001, 0.0131], ["N", 0.1617, 0.1645, 0.0138], ["N", 0.3268, 0.498, 0.0147], ["N", 0.4975, 0.8312, 0.014], ["N", 0.4926, 0.3303, 0.0144], ["N", 0.6614, 0.6622, 0.0137], ["N", 0.8309, 0.9963, 0.0135], ["N", 0.6606, 0.1603, 0.015], ["N", 0.8277, 0.4973, 0.0153], ["N", 0.9972, 0.8297, 0.0144], ["N", 0.9942, 0.3297, 0.0146], ["Ga", 0.1687, 0.6685, 0.0584], ["Ga", 0.3336, 0.0006, 0.0572], ["Ga", 0.1663, 0.1663, 0.0575], ["Ga", 0.3324, 0.5001, 0.0579], ["Ga", 0.4996, 0.8333, 0.0575], ["Ga", 0.4982, 0.3328, 0.0578], ["Ga", 0.6657, 0.6658, 0.0576], ["Ga", 0.8334, 0.9993, 0.0576], ["Ga", 0.6654, 0.1652, 0.0582], ["Ga", 0.8319, 0.4998, 0.0586], ["Ga", 0.0001, 0.833, 0.0578], ["Ga", 0.9996, 0.3322, 0.0583], ["N", 0.0, 0.5, 0.0723], ["N", 0.1667, 0.8333, 0.0723], ["N", 0.0, 0.0, 0.0723], ["N", 0.1667, 0.3333, 0.0723], ["N", 0.3333, 0.6667, 0.0723], ["N", 0.3333, 0.1667, 0.0723], ["N", 0.5, 0.5, 0.0723], ["N", 0.6667, 0.8333, 0.0723], ["N", 0.5, 0.0, 0.0723], ["N", 0.6667, 0.3333, 0.0723], ["N", 0.8333, 0.6667, 0.0723], ["N", 0.8333, 0.1667, 0.0723], ["Ga", 0.0, 0.5, 0.116], ["Ga", 0.1667, 0.8333, 0.116], ["Ga", 0.0, 0.0, 0.116], ["Ga", 0.1667, 0.3333, 0.116], ["Ga", 0.3333, 0.6667, 0.116], ["Ga", 0.3333, 0.1667, 0.116], ["Ga", 0.5, 0.5, 0.116], ["Ga", 0.6667, 0.8333, 0.116], ["Ga", 0.5, 0.0, 0.116], ["Ga", 0.6667, 0.3333, 0.116], ["Ga", 0.8333, 0.6667, 0.116], ["Ga", 0.8333, 0.1667, 0.116], ["N", 0.1667, 0.6667, 0.1302], ["N", 0.3333, 1.0, 0.1302], ["N", 0.1667, 0.1667, 0.1302], ["N", 0.3333, 0.5, 0.1302], ["N", 0.5, 0.8333, 0.1302], ["N", 0.5, 0.3333, 0.1302], ["N", 0.6667, 0.6667, 0.1302], ["N", 0.8333, 1.0, 0.1302], ["N", 0.6667, 0.1667, 0.1302], ["N", 0.8333, 0.5, 0.1302], ["N", 0.0, 0.8333, 0.1302], ["N", 1.0, 0.3333, 0.1302], ["Ga", 0.1667, 0.6667, 0.1739], ["Ga", 0.3333, 1.0, 0.1739], ["Ga", 0.1667, 0.1667, 0.1739], ["Ga", 0.3333, 0.5, 0.1739], ["Ga", 0.5, 0.8333, 0.1739], ["Ga", 0.5, 0.3333, 0.1739], ["Ga", 0.6667, 0.6667, 0.1739], ["Ga", 0.8333, 1.0, 0.1739], ["Ga", 0.6667, 0.1667, 0.1739], ["Ga", 0.8333, 0.5, 0.1739], ["Ga", 0.0, 0.8333, 0.1739], ["Ga", 1.0, 0.3333, 0.1739], ["N", 0.0, 0.5, 0.1882], ["N", 0.1667, 0.8333, 0.1882], ["N", 0.0, 0.0, 0.1882], ["N", 0.1667, 0.3333, 0.1882], ["N", 0.3333, 0.6667, 0.1882], ["N", 0.3333, 0.1667, 0.1882], ["N", 0.5, 0.5, 0.1882], ["N", 0.6667, 0.8333, 0.1882], ["N", 0.5, 0.0, 0.1882], ["N", 0.6667, 0.3333, 0.1882], ["N", 0.8333, 0.6667, 0.1882], ["N", 0.8333, 0.1667, 0.1882], ["Ga", 0.0, 0.5, 0.2319], ["Ga", 0.1667, 0.8333, 0.2319], ["Ga", 0.0, 0.0, 0.2319], ["Ga", 0.1667, 0.3333, 0.2319], ["Ga", 0.3333, 0.6667, 0.2319], ["Ga", 0.3333, 0.1667, 0.2319], ["Ga", 0.5, 0.5, 0.2319], ["Ga", 0.6667, 0.8333, 0.2319], ["Ga", 0.5, 0.0, 0.2319], ["Ga", 0.6667, 0.3333, 0.2319], ["Ga", 0.8333, 0.6667, 0.2319], ["Ga", 0.8333, 0.1667, 0.2319], ["N", 0.1667, 0.6667, 0.2462], ["N", 0.3333, 1.0, 0.2462], ["N", 0.1667, 0.1667, 0.2462], ["N", 0.3333, 0.5, 0.2462], ["N", 0.5, 0.8333, 0.2462], ["N", 0.5, 0.3333, 0.2462], ["N", 0.6667, 0.6667, 0.2462], ["N", 0.8333, 1.0, 0.2462], ["N", 0.6667, 0.1667, 0.2462], ["N", 0.8333, 0.5, 0.2462], ["N", 0.0, 0.8333, 0.2462], ["N", 1.0, 0.3333, 0.2462], ["H", 0.3333, 1.0, 0.269], ["H", 0.1667, 0.1667, 0.269], ["H", 0.3333, 0.5, 0.269], ["H", 0.5, 0.8333, 0.269], ["H", 0.6667, 0.6667, 0.269], ["H", 0.6667, 0.1667, 0.269], ["H", 0.8333, 0.5, 0.269], ["H", 0.0, 0.8333, 0.269], ["H", 1.0, 0.3333, 0.269], ["O", 0.0097, 0.0315, 0.6682], ["O", 0.5149, 0.0071, 0.6646], ["O", 0.9327, 0.7604, 0.8272], ["Hf", 0.461, 0.297, 0.8041], ["O", 0.6956, 0.8124, 0.8359], ["Sc", 0.8148, 0.7655, 0.8664], ["O", 0.9913, 0.9657, 0.9582], ["O", 0.8213, 0.1651, 0.9588], ["Hf", 0.6471, 0.1688, 0.8568], ["O", 0.8644, 0.0778, 0.796], ["O", 0.8536, 0.428, 0.919], ["O", 0.6671, 0.6904, 0.9033], ["Hf", 0.8269, 0.8196, 0.9341], ["O", 0.6428, 0.1286, 0.9038], ["Hf", 0.0034, 0.1665, 0.6945], ["O", 0.3468, 0.5125, 0.7161], ["Hf", 0.9255, 0.2603, 0.8204], ["O", 0.2926, 0.1585, 0.9575], ["Hf", 0.9794, 0.1282, 0.882], ["O", 0.4785, 0.3332, 0.9147], ["Sc", 0.1657, 0.7918, 0.8689], ["N", 0.4734, 0.5103, 0.7762], ["O", 0.9647, 0.7997, 0.9057], ["O", 0.5759, 0.3666, 0.7305], ["O", 0.3491, 0.1297, 0.7169], ["O", 0.1443, 0.3337, 0.9584], ["O", 0.9633, 0.9869, 0.8526], ["Hf", 0.2852, 0.4336, 0.8193], ["O", 0.8293, 0.1451, 0.8572], ["O", 0.4902, 0.9719, 0.9571], ["O", 0.371, 0.4926, 0.9025], ["O", 0.7108, 0.5716, 0.8537], ["O", 0.3544, 0.6561, 0.6666], ["Sc", 0.8339, 0.5293, 0.8275], ["Hf", 0.5198, 0.1655, 0.7425], ["Hf", 0.655, 0.5479, 0.758], ["O", 0.2874, 0.7035, 0.8656], ["O", 0.1781, 0.6525, 0.7231], ["O", 0.6283, 0.3285, 0.8746], ["Hf", 0.9733, 0.344, 0.9417], ["O", 0.2002, 0.4909, 0.7751], ["Sc", 0.5256, 0.6593, 0.6921], ["O", 0.5024, 0.1681, 0.8275], ["O", 0.0152, 0.5167, 0.9641], ["O", 0.458, 0.9784, 0.7197], ["Hf", 0.0928, 0.8015, 0.7961], ["Hf", 0.0168, 0.7097, 0.6976], ["O", 0.1535, 0.1539, 0.9065], ["Hf", 0.4952, 0.7892, 0.8615], ["Sc", 0.662, 0.9989, 0.9322], ["Sc", 0.1923, 0.5152, 0.6897], ["O", 0.6651, 0.8241, 0.9577], ["N", 0.1073, 0.363, 0.8423], ["Hf", 0.1878, 0.0491, 0.7476], ["Hf", 0.7928, 0.1306, 0.758], ["O", 0.8968, 0.5215, 0.7235], ["N", 0.381, 0.1273, 0.7757], ["Hf", 0.8808, 0.9093, 0.8088], ["Sc", 0.4894, 0.6467, 0.9318], ["O", 0.4618, 0.8151, 0.7834], ["Hf", 0.0311, 0.5039, 0.7532], ["Sc", 0.3466, 0.0012, 0.6837], ["O", 0.4528, 0.4863, 0.9597], ["Sc", 0.1615, 0.9959, 0.9303], ["Sc", 0.832, 0.8412, 0.7312], ["Hf", 0.646, 0.9879, 0.6951], ["N", 0.7584, 0.7618, 0.7755], ["O", 0.03, 0.3258, 0.9017], ["O", 0.4023, 0.3664, 0.8413], ["O", 0.2353, 0.8776, 0.8279], ["O", 0.9837, 0.5954, 0.7874], ["O", 0.6392, 0.3021, 0.9625], ["O", 0.5439, 0.8087, 0.7209], ["O", 0.3735, 0.1751, 0.6628], ["O", 0.9159, 0.3188, 0.7756], ["Hf", 0.2815, 0.3965, 0.7524], ["O", 0.8332, 0.6662, 0.9588], ["O", 0.2566, 0.8574, 0.7692], ["O", 0.6576, 0.8452, 0.668], ["O", 0.6079, 0.088, 0.7746], ["O", 0.272, 0.9334, 0.9034], ["O", 0.009, 0.5934, 0.8569], ["O", 0.2561, 0.2769, 0.7913], ["O", 0.7983, 0.3291, 0.8302], ["O", 0.1515, 0.3348, 0.6682], ["O", 0.7142, 0.2021, 0.7231], ["O", 0.0629, 0.9643, 0.7857], ["Sc", 0.3742, 0.7917, 0.7427], ["O", 0.1793, 0.8294, 0.6682], ["Hf", 0.4293, 0.9776, 0.8034], ["Sc", 0.5061, 0.3415, 0.6869], ["N", 0.8347, 0.1765, 0.6716], ["O", 0.8327, 0.9899, 0.9096], ["O", 0.1674, 0.829, 0.9578], ["O", 0.142, 0.6508, 0.9118], ["N", 0.8306, 0.0289, 0.7241], ["Hf", 0.3199, 0.816, 0.9315], ["Hf", 0.3042, 0.325, 0.9311], ["Hf", 0.6429, 0.2992, 0.9196], ["O", 0.1505, 0.2004, 0.7325], ["O", 0.6814, 0.6517, 0.7183], ["O", 0.679, 0.3457, 0.6683], ["O", 0.8767, 0.6836, 0.6688], ["N", 0.0387, 0.8659, 0.7261], ["N", 0.5297, 0.9594, 0.8422], ["Hf", 0.8402, 0.3516, 0.692], ["O", 0.5104, 0.497, 0.6658], ["O", 0.4966, 0.8237, 0.9085], ["Sc", 0.5619, 0.7177, 0.7967], ["O", 0.0112, 0.5103, 0.6685], ["Sc", 0.115, 0.5099, 0.875], ["Sc", 0.5333, 0.4531, 0.8766], ["Sc", 0.9716, 0.6285, 0.9332], ["O", 0.3442, 0.6752, 0.9577], ["O", 0.017, 0.36, 0.7182], ["O", 0.6667, 0.432, 0.7933], ["O", 0.429, 0.6263, 0.8318]]}, "definitions": "The barrier for holes is the channel's valence edge less the insulator's, and that for electrons is the insulator's conduction edge less the channel's. By our own rule, the glass's valence edge passes over one filled level for every 20 anions, which in oxides usually puts it 0.2 to 0.7 eV under the highest, and with nitrogen can put it further. Its conduction edge passes over up to as many empty levels that are spread over fewer than ten atoms.", "run_times": ["r²SCAN and HSE06 on the channel's crystal (4 atoms): 11 s on 16 vCPUs (Intel Xeon).", "melt, quench and vibrations of the glass with PET-MAD, 6 runs (103 atoms): 2,194 to 2,253 s each on 4 vCPUs (AMD EPYC).", "r²SCAN relaxation of the glass in the DFT code, 6 runs (103 atoms): 205 to 877 s each on 16 vCPUs (AMD EPYC, Intel Xeon).", "levels of the glass in the DFT code, once with HSE06 and twice with dielectric-dependent PBE0, 6 runs (103 atoms): 494 to 737 s each on 16 vCPUs (AMD EPYC, Intel Xeon).", "melt and quench of the insulator on the channel with PET-MAD, 10 runs (285 atoms): 763 to 2,072 s each on 16 vCPUs (AMD EPYC, Intel Xeon).", "r²SCAN relaxation of the stack in the DFT code, 10 runs (375 atoms): 367 to 863 s each on 16 vCPUs (AMD EPYC, Intel Xeon)."]}